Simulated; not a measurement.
{"formula": "TcICl3", "space_group": "Cc", "property": "magnetic ground state among collinear orders", "method": {"name": "r²SCAN+rVV10", "program": "dft", "known_error": "On insulators without a U in our tests, it told rightly whether a magnet has a net moment or is an antiferromagnet in 124 of 135, missed measured ordered moments by 0.4 μB on average, and gave an order to 9 of 22 that really have none. Its competing phases and elements may have used any of our builds. Put on one zero, their energies agreed within 0.13 meV per atom in nine of ten, but about one magnetic run in fifty ended in another state."}, "notes": ["The moments are spins alone, and a site's is that within a sphere whose radius is about 0.4 of its atom's shortest bond. That holds only a third to three quarters of a 4d or 5d ion's spin.", "A label such as Cl1 counts that element's sites, in the structure's order.", "The values with spin–orbit coupling rest on a further run, with no atom moved and the spins started along c. All the others leave it out.", "Without a U, the gap in r²SCAN+rVV10 of a compound with moments on an open d shell can be several times too narrow.", "With spin–orbit coupling a gap in r²SCAN+rVV10 is usually too narrow, so it needn't be nearer the real one than the gap without."], "caution": "Some of these results are doubtful; see the notes after them.", "structure": {"cell": {"a": 7.24, "b": 15.423, "c": 6.052, "beta": 123.66}, "sites": [["Tc", "4a", 0, 0.0661, 0], ["I", "4a", 0.2621, 0.1811, 1.0081], ["Cl", "4a", 0.2213, 0.0516, 0.472], ["Cl", "4a", 0.2688, 0.3349, 0.4974], ["Cl", "4a", 0.2751, 0.4467, 0.0289]], "relaxed_in": "r²SCAN+rVV10", "starting_structure": "a calculated one from the Alexandria database"}, "values": {"magnetic_order": "antiferromagnetic", "kind_of_order_is_decided_in_this_method": true, "net_moment_μB_per_formula_unit": 0.0, "site_moments_μB": {"Tc": [1.81, -1.81], "I": [0.1, -0.1], "Cl1": [0.03, -0.03], "Cl2": [0.12, -0.12], "Cl3": [0.03, -0.03]}, "with_spin_orbit": {"sizes_of_spin_moments_μB": {"Tc": 1.8}}, "without_it_on_the_same_k_points": {"sizes_of_spin_moments_μB": {"Tc": 1.81}}, "list_of_orders": [{"order": "the ground state's order (spins opposed in half of the Tc–Tc pairs at 3.65 Å, none at 6.39 Å and all at 6.55 Å)", "energy_meV_per_magnetic_atom": -22}, {"order": "spins opposed in half of the Tc–Tc pairs at 3.65 Å, all at 6.39 Å and half at 6.55 Å", "energy_meV_per_magnetic_atom": -16.0}, {"order": "spins opposed in none of the Tc–Tc pairs at 3.65 Å, none at 6.39 Å and all at 6.55 Å", "energy_meV_per_magnetic_atom": -14.6}, {"order": "spins opposed in none of the Tc–Tc pairs at 3.65 Å, all at 6.39 Å and half at 6.55 Å", "energy_meV_per_magnetic_atom": -14.1}, {"order": "spins opposed in all of the Tc–Tc pairs at 3.65 Å, none at 6.39 Å and all at 6.55 Å", "energy_meV_per_magnetic_atom": -9.0}, {"order": "parallel spins", "energy_meV_per_magnetic_atom": 0}]}, "ground_state": {"method": "r²SCAN+rVV10", "program": "dft", "energy_above_hull_meV_per_atom": 10}, "notes_on_the_results": {"notes": ["By their coarse meshes of k-points, the list's energies can be several meV off.", "Spins are opposed in half of the Tc–Tc pairs at 3.65 Å. The spins form (1 1 −1) layers 2.0 to 3.4 Å apart, two up and two down.", "This is the lowest state found from 15 collinear starts. The list's distances and energies, per Tc, are from rougher runs with fewer k-points, on the structure relaxed from parallel spins. With the two compared states relaxed and with the full k-points, this state lies 24 meV per Tc below parallel spins. The list leaves out further states, from −10.5 up."]}}